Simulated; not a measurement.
{"material": "amorphous SiO₂/largely crystalline HfO₂ with an oxide layer of 75% Pr and 25% Sc", "family": "dipole layers between amorphous silica and largely crystalline hafnia", "design": {"dopant": "Pr", "codopant": "Sc", "share": 25}, "added_cations_1e14_per_cm2": {"Pr": 5.44, "Sc": 1.81}, "method": "Learned potentials made this structure. NEP89 quenched the two films, and PET-MAD relaxed them, and then, with every mass set to 25 u, melted the middle of the stack at 5000 K, held it at 3200 K for 4.5 ps, cooled it to 1400 K in 9 ps and then to 100 K, and relaxed it. r²SCAN in our DFT code at 500 eV (PAW, Γ point, dipole correction) then relaxed it for up to 12 steps, towards 0.12 eV/Å. Atoms tagged 0 stayed where the potentials put them, and those tagged 2 moved as one body. The undoped stacks' and crystalline oxides' values were calculated beforehand in our DFT code, with the same PAW files. A threshold shift is the vacuum step of a blank, which is the same stack with a layer of HfO₂, less this stack's. The learned potential is poor for open 4f shells, so it melted La in place of Pr, and only the DFT relaxation tells the two apart. There Pr is trivalent, with its 4f electrons held in the core, so their levels are left out of the gap.", "check_against_measurements": "This method missed its check: for six elements, differences between mean shifts were 0.32 V off, where 0.25 was allowed and predicting no change gives 0.44. That supports a large change's direction, and not its size. The other quantities are unchecked. No measured shift was compared for Pr. Measured with Sc alone, in other stacks: −0.05 V for a whole film of its oxide, with fixed charge taken out (Adachi et al., ECS Transactions 11(4), 157, 2007).", "limits": "There is no silicon channel, gate metal or fixed charge, and the layer was put at the interface by hand. The potentials have no explicit long-range electrostatics. PET-MAD's energies favour large dipoles more than r²SCAN's do, so it probably exaggerates differences between layers. The slab's free faces can set its gap. The melt's height is fixed by an assumed volume for each oxide, which the added thickness mostly repeats.", "note": "This is one small glass. Its step scatters from glass to glass by 0.6 to 1.2 V, depending on the layer, so only the mean of many is a prediction. A state's shares are as our DFT code divides it among the atoms, and another division would give other shares.", "caution": "Some of these results are doubtful; see the notes after them.", "zero_of_the_shifts": "The blank only adds HfO₂ to HfO₂, which should shift nothing, yet its vacuum step lies 0.26 ± 0.05 V from that of the stack with no layer, for an unknown cause. So the zero of these shifts is unsure by about that much, and those from the blank were mostly more negative than the measured ones.", "threshold_shift_of_all_cells_V": {"mean": -0.651, "standard_error": 0.072, "cells": 128, "mean_from_the_stack_with_no_layer": -0.387}, "r2SCAN": {"vacuum_step_hafnia_less_silica_eV": -0.618, "slab_gap_eV": 4.237, "highest_filled_state_shares": {"O": 0.92, "Si": 0.0, "Hf": 0.01, "Pr": 0.05, "Sc": 0.02}, "lowest_empty_state_shares": {"O": 0.57, "Si": 0.08, "Hf": 0.04, "Pr": 0.25, "Sc": 0.05}, "threshold_shift_V": -0.484, "largest_force_left_eV_per_angstrom": 0.08, "dopants": {"Pr": {"effective_coordination_number": 4.9, "oxygen_bond_angstrom": 2.366, "share_of_its_oxygens_on_Si": 0.48, "share_of_its_oxygens_on_Hf": 0.38}, "Sc": {"effective_coordination_number": 4.87, "oxygen_bond_angstrom": 2.062, "share_of_its_oxygens_on_Si": 0.11, "share_of_its_oxygens_on_Hf": 0.56}}, "Si_O_Si_bridges": 43, "oxygens_on_one_Si": 10, "O_O_bonds": 0}, "structure_from_the_learned_potentials": {"cell_angstrom": [10.5, 10.5, 29.0], "elements": "O Si O Si O O Si Si O Si O Si O O O O Si O O O O Si Si O O O Si O O O O O Si O O O O Si O O O O Si O O Si Si Si O O O Si O O Si O O O O O O Si Si O O O O O Si Si Si Si O O O O O Hf O Hf O Hf O O O O Hf O O O Hf O O O Hf Hf O O O O O Hf O O O Hf O O O O O Hf Hf Hf Hf Hf Hf O O Hf O O O O Hf Hf O Hf O O Hf O Hf O O O O Hf Hf Hf O O O O O Pr Sc Sc Pr O O O O O O O O Pr O Pr O Pr O Pr", "tags": "11000111100000111010100001100110101010001001010000001100100111111111110012121112111122121221121111122122122212211212212221221212222211112212121111111111111111111111", "positions_angstrom": [[1.75, 9.797, 13.143], [6.859, 2.361, 11.231], [5.775, 4.204, 5.545], [0.482, 7.724, 6.188], [7.397, 4.171, 7.555], [2.884, 3.725, 10.003], [5.445, 10.385, 10.825], [3.942, 0.144, 16.315], [6.513, 3.478, 12.342], [7.151, 4.893, 6.108], [1.87, 5.605, 8.424], [2.647, 4.184, 8.434], [4.549, 8.046, 6.446], [10.038, 4.964, 7.42], [6.957, 2.684, 9.649], [6.784, 5.309, 10.631], [6.362, 6.632, 9.815], [0.224, 9.252, 5.644], [7.662, 7.619, 9.662], [6.677, 8.81, 7.559], [5.641, 1.339, 11.441], [1.114, 0.074, 6.096], [10.056, 5.0, 5.788], [2.691, 8.866, 8.349], [0.391, 0.531, 7.465], [1.7, 5.396, 11.551], [2.936, 4.255, 11.571], [0.072, 7.45, 7.764], [1.223, 1.496, 5.315], [10.178, 5.824, 9.923], [0.18, 1.052, 12.161], [8.544, 4.627, 5.284], [2.811, 9.384, 9.867], [0.797, 4.043, 5.308], [1.491, 10.123, 10.404], [3.434, 2.932, 5.599], [6.775, 10.061, 9.931], [5.918, 7.465, 7.077], [4.088, 4.281, 7.698], [10.306, 6.548, 5.306], [3.939, 7.345, 13.282], [8.363, 1.619, 7.65], [0.286, 5.98, 8.444], [10.274, 3.502, 11.276], [2.669, 10.062, 6.15], [6.056, 5.02, 12.106], [9.507, 0.617, 8.272], [7.537, 9.067, 8.905], [5.611, 6.534, 8.369], [2.092, 7.518, 6.136], [8.942, 9.605, 8.377], [4.738, 3.371, 6.502], [8.282, 1.792, 11.728], [9.856, 1.341, 9.683], [7.131, 2.637, 8.039], [1.788, 3.089, 7.562], [9.871, 5.781, 12.592], [5.706, 2.26, 7.272], [6.842, 6.506, 6.14], [6.647, 5.869, 13.34], [4.084, 1.414, 15.363], [9.789, 1.944, 11.164], [4.394, 8.018, 11.943], [5.388, 7.28, 10.905], [4.414, 4.913, 11.887], [3.052, 8.216, 10.989], [5.24, 9.42, 12.115], [4.138, 10.326, 9.886], [0.771, 10.037, 11.892], [0.08, 5.11, 11.319], [1.808, 2.898, 5.924], [3.081, 8.616, 6.784], [8.916, 4.479, 16.122], [2.033, 8.992, 23.712], [9.102, 7.97, 19.737], [5.534, 8.99, 23.708], [9.065, 0.214, 20.002], [3.796, 1.688, 19.596], [1.936, 3.691, 16.12], [3.784, 2.592, 23.274], [3.818, 3.042, 17.98], [5.481, 4.242, 18.254], [0.208, 3.059, 18.042], [8.861, 10.039, 16.307], [3.786, 4.062, 21.883], [7.286, 4.06, 21.892], [9.034, 4.199, 18.275], [2.042, 6.549, 23.656], [5.559, 5.437, 19.981], [0.283, 4.065, 21.895], [7.283, 2.588, 23.279], [1.957, 7.969, 19.764], [8.313, 7.039, 15.314], [9.033, 6.548, 23.663], [3.773, 6.847, 19.566], [0.273, 1.639, 19.566], [2.52, 9.827, 16.216], [3.775, 0.424, 17.99], [2.09, 0.194, 20.008], [2.037, 3.74, 23.704], [7.288, 1.335, 21.692], [5.607, 9.411, 18.414], [3.792, 6.59, 21.698], [0.276, 1.339, 21.697], [0.367, 0.283, 18.045], [5.536, 5.179, 22.18], [0.281, 9.31, 21.898], [7.286, 6.588, 21.701], [9.012, 5.431, 19.976], [3.782, 9.31, 21.891], [9.032, 3.739, 23.712], [0.285, 6.823, 19.562], [2.038, 4.15, 18.169], [3.785, 7.841, 23.285], [2.036, 9.449, 18.351], [0.283, 7.843, 23.292], [9.034, 5.18, 22.188], [0.204, 5.622, 17.92], [5.535, 1.296, 23.644], [7.284, 7.84, 23.288], [3.782, 1.335, 21.692], [10.41, 8.351, 14.658], [7.286, 9.307, 21.894], [5.535, 6.546, 23.658], [9.022, 9.523, 18.286], [0.282, 2.592, 23.282], [5.485, 0.21, 20.027], [5.535, 10.424, 22.175], [0.286, 6.591, 21.706], [9.032, 8.991, 23.716], [2.032, 10.427, 22.181], [5.531, 3.738, 23.705], [7.304, 6.871, 19.567], [3.816, 8.374, 18.168], [5.547, 2.772, 19.783], [7.318, 2.972, 17.921], [2.032, 1.3, 23.649], [9.032, 10.428, 22.182], [7.287, 1.695, 19.638], [2.037, 5.181, 22.182], [5.568, 7.93, 19.871], [9.03, 1.297, 23.655], [5.652, 4.306, 16.132], [3.756, 5.53, 18.039], [9.015, 2.755, 19.826], [8.519, 7.655, 13.181], [10.196, 6.956, 16.143], [7.247, 5.471, 15.757], [1.614, 7.399, 13.333], [7.298, 8.33, 18.076], [7.266, 0.365, 18.145], [0.286, 8.263, 17.76], [10.15, 8.864, 11.923], [7.247, 5.601, 17.93], [9.463, 1.846, 15.002], [1.976, 5.431, 19.972], [2.569, 3.371, 12.855], [3.809, 3.584, 14.931], [5.389, 9.907, 16.359], [0.408, 0.004, 15.247], [0.949, 5.97, 15.035], [7.495, 1.283, 15.982], [2.037, 2.738, 19.726], [0.126, 3.827, 14.647]]}, "structure_after_r2SCAN": {"cell_angstrom": [10.5, 10.5, 29.0], "elements": "O Si O Si O O Si Si O Si O Si O O O O Si O O O O Si Si O O O Si O O O O O Si O O O O Si O O O O Si O O Si Si Si O O O Si O O Si O O O O O O Si Si O O O O O Si Si Si Si O O O O O Hf O Hf O Hf O O O O Hf O O O Hf O O O Hf Hf O O O O O Hf O O O Hf O O O O O Hf Hf Hf Hf Hf Hf O O Hf O O O O Hf Hf O Hf O O Hf O Hf O O O O Hf Hf Hf O O O O O Pr Sc Sc Pr O O O O O O O O Pr O Pr O Pr O Pr", "tags": "11000111100000111010100001100110101010001001010000001100100111111111110012121112111122121221121111122122122212211212212221221212222211112212121111111111111111111111", "positions_angstrom": [[1.589, 9.579, 12.998], [6.88, 2.332, 11.201], [5.775, 4.204, 5.545], [0.482, 7.724, 6.188], [7.397, 4.171, 7.555], [2.88, 3.673, 9.956], [5.376, 10.415, 10.767], [3.951, -0.764, 15.699], [6.548, 3.454, 12.3], [7.151, 4.893, 6.108], [1.87, 5.605, 8.424], [2.647, 4.184, 8.434], [4.549, 8.046, 6.446], [10.038, 4.964, 7.42], [6.969, 2.684, 9.636], [6.724, 5.262, 10.574], [6.369, 6.631, 9.81], [0.224, 9.252, 5.644], [7.665, 7.616, 9.645], [6.677, 8.81, 7.559], [5.623, 1.358, 11.406], [1.114, 0.074, 6.096], [10.056, 5.0, 5.788], [2.691, 8.866, 8.349], [0.391, 0.531, 7.465], [1.678, 5.313, 11.545], [2.909, 4.164, 11.513], [0.072, 7.45, 7.764], [1.223, 1.496, 5.315], [10.165, 5.814, 9.901], [0.31, 1.14, 12.073], [8.544, 4.627, 5.284], [2.732, 9.34, 9.888], [0.797, 4.043, 5.308], [1.29, 9.895, 10.343], [3.434, 2.932, 5.599], [6.689, 10.081, 9.85], [5.918, 7.465, 7.077], [4.088, 4.281, 7.698], [10.306, 6.548, 5.306], [4.091, 7.399, 13.304], [8.363, 1.619, 7.65], [0.286, 5.98, 8.444], [10.201, 3.523, 11.31], [2.669, 10.062, 6.15], [6.016, 4.975, 12.053], [9.507, 0.617, 8.272], [7.537, 9.067, 8.905], [5.611, 6.534, 8.369], [2.092, 7.518, 6.136], [8.942, 9.605, 8.377], [4.738, 3.371, 6.502], [8.296, 1.724, 11.67], [9.894, 1.382, 9.637], [7.131, 2.637, 8.039], [1.788, 3.089, 7.562], [9.795, 5.854, 12.516], [5.706, 2.26, 7.272], [6.842, 6.506, 6.14], [6.628, 5.791, 13.285], [4.3, 0.54, 14.826], [9.799, 1.947, 11.116], [4.436, 8.045, 11.932], [5.413, 7.274, 10.91], [4.37, 4.833, 11.88], [3.077, 8.176, 10.985], [5.242, 9.461, 12.062], [3.99, 10.388, 9.941], [0.574, 9.989, 11.835], [0.028, 5.14, 11.32], [1.808, 2.898, 5.924], [3.081, 8.616, 6.784], [9.022, 4.002, 15.594], [1.963, 8.165, 23.114], [9.006, 7.166, 19.147], [5.463, 8.163, 23.11], [8.99, -0.618, 19.363], [3.761, 0.859, 18.98], [1.801, 2.693, 15.61], [3.714, 1.766, 22.676], [3.79, 2.216, 17.341], [5.44, 3.45, 17.673], [0.13, 2.243, 17.508], [8.626, 9.291, 15.6], [3.716, 3.235, 21.285], [7.215, 3.234, 21.294], [8.99, 3.416, 17.705], [1.972, 5.722, 23.058], [5.471, 4.621, 19.398], [0.213, 3.238, 21.298], [7.213, 1.761, 22.681], [1.911, 7.159, 19.23], [8.338, 6.506, 15.336], [8.963, 5.721, 23.066], [3.693, 6.005, 18.981], [0.194, 0.811, 18.976], [2.481, 9.007, 15.6], [3.765, -0.42, 17.371], [2.017, -0.627, 19.386], [1.967, 2.914, 23.106], [7.217, 0.509, 21.094], [5.497, 8.581, 17.852], [3.722, 5.763, 21.1], [0.206, 0.512, 21.1], [0.279, -0.524, 17.41], [5.466, 4.352, 21.582], [0.211, 8.484, 21.3], [7.216, 5.762, 21.103], [8.96, 4.624, 19.394], [3.712, 8.483, 21.293], [8.961, 2.912, 23.114], [0.223, 6.044, 19.025], [1.97, 3.316, 17.632], [3.715, 7.014, 22.687], [1.973, 8.601, 17.776], [0.213, 7.017, 22.694], [8.963, 4.353, 21.59], [0.247, 4.79, 17.428], [5.465, 0.469, 23.046], [7.214, 7.014, 22.69], [3.712, 0.508, 21.094], [10.494, 7.773, 14.53], [7.216, 8.481, 21.296], [5.465, 5.719, 23.06], [8.878, 8.677, 17.647], [0.212, 1.765, 22.684], [5.4, -0.598, 19.448], [5.464, 9.597, 21.577], [0.215, 5.764, 21.108], [8.961, 8.165, 23.118], [1.962, 9.601, 21.583], [5.461, 2.911, 23.107], [7.22, 6.073, 19.009], [3.716, 7.52, 17.581], [5.499, 1.96, 19.167], [7.292, 2.18, 17.317], [1.962, 0.473, 23.051], [8.962, 9.601, 21.584], [7.235, 0.88, 19.049], [1.966, 4.354, 21.584], [5.463, 7.113, 19.309], [8.96, 0.47, 23.057], [5.697, 3.56, 15.568], [3.684, 4.691, 17.434], [8.943, 1.943, 19.26], [8.458, 7.656, 13.404], [10.257, 6.072, 15.747], [7.254, 4.905, 15.263], [1.812, 7.117, 13.377], [7.183, 7.532, 17.543], [7.155, -0.441, 17.554], [0.222, 7.45, 17.305], [9.684, 9.212, 12.008], [7.18, 4.791, 17.41], [9.275, 1.338, 14.669], [1.946, 4.608, 19.412], [2.534, 3.107, 12.636], [3.8, 2.714, 14.603], [5.347, 8.925, 15.785], [0.262, -0.429, 14.995], [1.168, 5.283, 14.637], [7.251, 0.634, 15.448], [1.994, 1.9, 19.127], [0.165, 3.181, 14.11]]}, "notes_on_the_results": {"known_limit": "Where our DFT code holds a lanthanide's 4f shell in the core, it uses pslibrary's PAW files with an added f projector. That projector was set by agreement with VASP, so a repeat in VASP isn't wholly independent. "}, "run_times": ["melt and quench of 2 cells with the learned potential PET-MAD, 64 runs (164 atoms): 2,229 to 6,141 s each on 4 vCPUs (AMD EPYC, Intel Xeon).", "r²SCAN relaxation in our DFT code, 128 runs (164 atoms): 141 to 1,591 s each on 16 vCPUs (AMD EPYC, Intel Xeon).", "HSE06 single point in our DFT code, 4 runs (164 atoms): 401 to 1,098 s each on 16 vCPUs (AMD EPYC, Intel Xeon)."]}